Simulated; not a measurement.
{"formula": "BaCuZn3", "space_group": "Cmcm", "property": "orbital make-up of the electronic states", "method": {"name": "r²SCAN, with Löwdin's projections of the states", "program": "our DFT code", "known_error": "In our tests on 61 crystals, our DFT code and VASP agreed within 0.05 eV on a centre and 1 point on a share nine times in ten, but another choice of orbitals often changes a share by 10 to 60% of itself, and typically moves a centre by 0.1 eV, or by 0.3 for an early metal's d and 0.7 for a metal's p."}, "notes": ["Our DFT code projects the states on free atoms' orbitals, made orthogonal by Löwdin's method, and our own script averages over energy, so counts and shares are approximate.", "A shell's centre is the mean energy of the middle 80% of its filled states, over all its element's atoms, and its marks are the means around their 10% and 90% points. Its count includes its share of the bonds, so a formally empty shell has one too.", "In our tests against measurement (in arXiv:1505.05245 and arXiv:2007.11150), r²SCAN put the d states of Zn and Cd 1.6 to 3.2 eV too high.", "Energies are from the Fermi level, and states are counted down to −12 eV, or −17 for Ba 5p and Zn 3d. A shell may have gaps between its marks, so its centre is a mean and needn't be a level. Weight in a distant band can pull a mark far out, and the centre too.", "Densities of states are of both spins, and are converged to about 5%, except beside narrow peaks and in dips. Those at the Fermi level are averaged over about 0.1 eV, so beside a steep edge they take in its tail.", "The empty d shell of Ba is projected on for the shares, and not for the counts.", "The d shell of Ba is wide enough to take in part of the neighbours' states, so its weight at the Fermi level can be too high.", "These states are calculated without spin–orbit coupling, which would split Ba 5p."], "caution": "Some of these results are doubtful; see the notes after them.", "values": {"filled_shells": {"Ba 5p": {"electrons_per_atom": 6.0, "centre_eV": -13.88, "lower_mark_eV": -14.5, "upper_mark_eV": -13.2}, "Cu 3d": {"electrons_per_atom": 9.8, "centre_eV": -3.15, "lower_mark_eV": -4.0, "upper_mark_eV": -2.4}, "Zn 3d": {"electrons_per_atom": 10.0, "centre_eV": -7.47, "lower_mark_eV": -7.9, "upper_mark_eV": -7.1}}, "states_at_the_fermi_level_per_eV_per_atom": 0.59, "mean_states_per_eV_per_atom_in_ranges_from_the_fermi_level": {"−1.5 to 0 eV": 0.39, "−0.3 to 0 eV": 0.44, "0 to 0.3 eV": 0.55, "0 to 1.5 eV": 0.39}, "shares_at_the_fermi_level_percent": {"Ba 5d": 41, "Cu 3d": 4, "Zn 3d": 1, "the rest": 54}, "states_at_the_fermi_level_per_eV_per_atom_of_its_element": {"Ba 5d": 1.22, "Cu 3d": 0.11, "Zn 3d": 0.009}}, "structure": {"cell": {"a": 6.617, "b": 11.741, "c": 5.082}, "sites": [["Ba", "4c", 0, 0.3975, 0.25], ["Cu", "4a", 0, 0, 0], ["Zn", "4c", 0, 0.8029, 0.25], ["Zn", "8g", 0.1989, 0.1485, 0.25]], "relaxed_in": "r²SCAN", "starting_structure": "a calculated one from the Alexandria database"}, "ground_state": {"method": "r²SCAN", "program": "our DFT code", "energy_above_hull_meV_per_atom": 79, "magnetic_order": "none"}, "notes_on_the_results": {"notes": ["Within 1.5 eV of the Fermi level the density of states, per eV and atom and averaged over about 0.1 eV, is highest (0.62) at +0.05 eV. It stays above half of that from −1.38 to +0.47 eV. Within 1.5 eV of the Fermi level it is lowest (0.24) at the upper end of that range.", "The rest of the states lies in shells that aren't named, such as most elements' outer s, or in no orbital, as between the atoms. At the Fermi level it is so large that the named shells are a poor description. Most metals' empty p shells aren't projected on, so their neighbours' counts and shares take in part of that weight."]}, "run_times": {"this_property": ["Our DFT code, r²SCAN single point with density of states, 2 runs (10 atoms, 252 k-points, 1,872-point k-mesh for the density of states): 31 to 32 s each on 16 vCPUs (AMD EPYC).", "Of these, the runs added for the analysis of the shells (methods run: r²SCAN) used 8.3 vCPU-minutes.", "Of these, the runs added for the analysis of the Fermi level (methods run: r²SCAN) used 8.5 vCPU-minutes.", "A calculation may also rest on runs that weren't added for it."]}}